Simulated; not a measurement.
{"formula": "Rb2KRhF6", "space_group": "Fm-3m", "property": "electronic permittivity and Born charges", "method": {"name": "HSE06 perturbation theory, with the ions held, on the structure from r²SCAN", "program": "dft", "known_error": "In our tests of HSE06 on 19 crystals without moments, the electronic permittivity was typically 2% from the measured one, and at worst 35% too low."}, "notes": ["The indices and the reflectance, at normal incidence, hold well below the gap and above the vibrations, and the polarisability is by Clausius and Mossotti's relation.", "Tensors have x along a and y in the plane of a and b, and a Born tensor is that of the atom at its site's listed position, with a row for each direction of the field.", "The remaining notes are on the crystal's structure and ground state.", "In our tests on compounds of Rh, Ir, Pd, Pt or Au with oxygen or a halogen, the gap in r²SCAN was typically 30 to 50% narrower than HSE06's, which may itself be too wide."], "caution": "Some of these results are doubtful; see the notes after them.", "values": {"electronic_permittivity": 2.18, "refractive_index": 1.48, "principal_refractive_indices": [1.476, 1.476, 1.476], "birefringence": 0.0, "reflectance_below_the_gap": 0.037, "electronic_polarisability_Å3_per_formula_unit": 11.9, "electronic_permittivity_tensor": [[2.18, 0, 0], [0, 2.18, 0], [0, 0, 2.18]], "born_charges_e": [{"site": "Rb", "mean": 1.23}, {"site": "K", "mean": 1.31}, {"site": "Rh", "mean": 2.53}, {"site": "F", "mean": -1.05, "tensor": [[-1.78, 0, 0], [0, -0.68, 0], [0, 0, -0.68]]}]}, "structure": {"cell": {"a": 8.902}, "sites": [["Rb", "8c", 0.25, 0.25, 0.25], ["K", "4a", 0, 0, 0], ["Rh", "4b", 0.5, 0.5, 0.5], ["F", "24e", 0.2776, 0, 0]], "relaxed_in": "r²SCAN", "starting_structure": "a measured one from the Crystallography Open Database"}, "ground_state": {"method": "r²SCAN", "program": "dft", "energy_above_hull_meV_per_atom": 0, "magnetic_order": "none"}, "notes_on_the_results": {"notes": ["The structure's stability wasn't tested in HSE06. In r²SCAN a vibration at Γ is imaginary, at 53i cm⁻¹."]}, "run_times": {"this_property": ["HSE06 single point (10 atoms, 3×3×3 k-mesh): 8 s on 16 vCPUs (AMD EPYC).", "HSE06 DFPT permittivity and Born charges with their ground state (10 atoms, 3×3×3 k-mesh, further k-points of its own for the field's response): 25 s on 16 vCPUs (AMD EPYC).", "Together these used 8.8 vCPU-minutes."]}}